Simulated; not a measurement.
{"material": "V3B2", "space_group": "P4/mbm (127)", "method": "Plane-wave PAW DFT in our DFT code, on a perfect, fully ordered crystal, which may really be disordered, or stable only at another pressure or temperature. The main method, r²SCAN, relaxed it at 0 K within its space group, and searched its primitive cell for a lower electronic or magnetic state. Its Fermi surface is in r²SCAN, PBEsol, LAK (the meta-GGA of Lebeda, Aschebrock and Kümmel) and HSE06, all from that structure and any moments, with no further search. Spin–orbit coupling is left out unless it's named. The interpolated bands were cut into sheets at a row of energies, for a thermal mean at 295 K, and Chambers's formula was summed over the electrons' semiclassical orbits on them, without magnetic breakdown. Except in any section on phonons, the scattering isn't calculated. Every state is assumed to have either the same mean free path λ or the same relaxation time, whose size then cancels from the weak-field Hall coefficient. In r²SCAN, PBEsol and LAK the sheets are the program's coarser ones, since the run with the usual ones failed. The Hall tensors for assumed scattering in r²SCAN, PBEsol and LAK, at 295 K, and any bands' parts of them, come instead from further runs, in which our own code summed the weak-field limit of Chambers's formula over the sheets' triangles, with no orbits. Those sheets were cut at the usual accuracy, though in PBEsol and LAK without the program's optional refinement.", "definitions": "The Hall tensor R is that of E = (R B) × J, and is negative for electrons. Its mean is a third of its trace. The Hall density is 1/|eR|, from that mean, and counts the carriers only for a single round pocket. ρλ is the resistivity times an equal path, and its mean is that of the mean conductivity. The Hall mobility is the size of the mean R over the mean resistivity, so in an anisotropic metal it mixes directions. It's left out where the anisotropy is extreme, or puts it above the mobility for every choice of axes. The ballistic conductance is per area of the named plane. x lies along a, y in the plane of a and b, and z at right angles to both.", "tests": "Our tests, as shares of a Hall tensor's largest component (or of 0.5e-10 m³/C, if that is more), for assumed scattering: in the main method, finer meshes and sheets moved about 4,000 metals' tensors at 0 K by a median 0.3%, about one in 100 by over 10%, and the worst by 56%. Our own sum over the triangles stands in for the orbits where the usual sheets failed, where ρλ differs over tenfold between directions, or where the tensors at 0 and 295 K lie very far apart. In PBEsol, VASP with BoltzTraP2 repeated 131 cells of up to 8 atoms within a median 2.5% for equal paths and 5% for equal times, though a tenth were over about 20% off, and the worst 73%. The finer settings moved the mean transverse magnetoresistance at 100 T nm by a median 0.3% of itself and up to 20%, where it's over 0.001%. HSE06's k-mesh is twice as coarse as the others', and neither it nor the phonons' meshes were tested.", "lab_check": "Our Hall coefficients missed their lab check, which was fixed beforehand for equal paths. In 15 nonmagnetic compounds at room temperature, two of them silicides and none an aluminide, the main method's differed from the measured ones by a median 59%, with one sign wrong, and 5 of 14 elements' signs were wrong too. For equal times the compounds' differed by 57%, with no sign wrong. With the phonons' own scattering they differed by 39%, with no sign wrong, in the 14 that gave a value. Most of the measurements are of films or were read off figures, and three doubtful ones were left out. Other studies of three of our worst misses, which we looked for only afterwards, differ from those used by up to tenfold and lie nearer to ours, so these figures may overstate our errors up to twofold.", "series": ["The B–V system: Hall coefficients", "Crystals in P4/mbm with 4 B and 2+4 X in the primitive cell: Hall coefficients"], "doubts": ["Some of these results are doubtful; see the notes after them."], "with_the_phonons'_scattering": "Its phonons weren't calculated, so its stability is unchecked too.", "Hall_coefficient_at_295_K_for_assumed_scattering_1e-10_m3_C": {"r²SCAN": {"equal_mean_free_paths": {"field along a": 2.62, "field along c": 2.66, "mean": 2.63}, "equal_relaxation_times": {"field along a": 1.86, "field along c": 3.14, "mean": 2.29}}, "PBEsol": {"equal_mean_free_paths": {"field along a": 2.75, "field along c": 2.01, "mean": 2.5}, "equal_relaxation_times": {"field along a": 1.83, "field along c": 2.45, "mean": 2.04}}, "LAK": {"equal_mean_free_paths": {"field along a": 2.61, "field along c": 3.11, "mean": 2.78}, "equal_relaxation_times": {"field along a": 1.77, "field along c": 3.78, "mean": 2.44}}, "HSE06": {"equal_mean_free_paths": {"field along a": 2.42, "field along c": 4.29, "mean": 3.04}, "equal_relaxation_times": {"field along a": 1.87, "field along c": 4.58, "mean": 2.77}}}, "its_mean_for_equal_paths": {"sign": "All 4 methods with a value have it positive, though they share that assumption.", "range_across_methods_1e-10_m3_C": 0.54, "as_percent_of_their_mean_size": 20.0}, "from_that_mean": {"r²SCAN": {"sign": "as of holes", "Hall_density_1e22_per_cm3": 2.37, "Hall_density_per_atom": 0.231, "Hall_mobility_for_each_nm_of_path_cm2_V_s": 1.91}, "PBEsol": {"sign": "as of holes", "Hall_density_1e22_per_cm3": 2.49, "Hall_density_per_atom": 0.243, "Hall_mobility_for_each_nm_of_path_cm2_V_s": 1.89}, "LAK": {"sign": "as of holes", "Hall_density_1e22_per_cm3": 2.25, "Hall_density_per_atom": 0.22, "Hall_mobility_for_each_nm_of_path_cm2_V_s": 1.96}, "HSE06": {"sign": "as of holes", "Hall_density_1e22_per_cm3": 2.05, "Hall_density_per_atom": 0.2, "Hall_mobility_for_each_nm_of_path_cm2_V_s": 2.0}}, "by_band_in_r²SCAN_for_equal_paths": {"about": "The bands near the Fermi level, upwards in energy, but for those with next to no part. Two that a screw axis sticks together on a face of the zone count as one.", "bands": [{"percent_of_the_conductivity": 21.3, "part_of_the_mean_Hall_coefficient_1e-10_m3_C": 2.0}, {"percent_of_the_conductivity": 78.7, "part_of_the_mean_Hall_coefficient_1e-10_m3_C": 0.631}]}, "magnetoresistance": {"about": "The rise of the resistivity in a field, in % and to no finer than 0.001, for equal paths. It depends only on the field times the path. A mean is over fields and currents along x, y and z. These values have no lab check.", "transverse_mean": {"r²SCAN": {"100 T nm": 1.4, "1000 T nm": 31.0}, "PBEsol": {"100 T nm": 1.5, "1000 T nm": 31.0}, "LAK": {"100 T nm": 1.4, "1000 T nm": 31.0}, "HSE06": {"100 T nm": 1.3, "1000 T nm": 29.0}}, "longitudinal_mean": {"r²SCAN": {"100 T nm": 0.4, "1000 T nm": 6.0}, "PBEsol": {"100 T nm": 0.43, "1000 T nm": 6.7}, "LAK": {"100 T nm": 0.39, "1000 T nm": 5.9}, "HSE06": {"100 T nm": 0.33, "1000 T nm": 4.7}}, "in_r²SCAN_at_100_T_nm": {"field along x": {"current along x": 0.52, "current along y": 1.1, "current along z": 2.2}, "field along y": {"current along x": 1.1, "current along y": 0.52, "current along z": 2.2}, "field along z": {"current along x": 1.0, "current along y": 1.0, "current along z": 0.16}}}, "Fermi_surface": {"r²SCAN": {"rho_lambda_1e-16_ohm_m2": {"along a": 16.9, "along c": 10.0, "mean": 13.8}, "mean_speed_1e5_m_s": 4.65, "ballistic_conductance_1e15_S_m2": {"(001)": 0.695, "(100)": 0.494, "(110)": 0.482, "(101)": 0.635, "(111)": 0.597}}, "PBEsol": {"rho_lambda_1e-16_ohm_m2": {"along a": 16.1, "along c": 9.83, "mean": 13.3}, "mean_speed_1e5_m_s": 4.44, "ballistic_conductance_1e15_S_m2": {"(001)": 0.713, "(100)": 0.517, "(110)": 0.502, "(101)": 0.653, "(111)": 0.616}}, "LAK": {"rho_lambda_1e-16_ohm_m2": {"along a": 17.5, "along c": 10.2, "mean": 14.1}, "mean_speed_1e5_m_s": 4.73, "ballistic_conductance_1e15_S_m2": {"(001)": 0.681, "(100)": 0.481, "(110)": 0.469, "(101)": 0.62, "(111)": 0.582}}, "HSE06": {"rho_lambda_1e-16_ohm_m2": {"along a": 19.7, "along c": 10.5, "mean": 15.2}, "mean_speed_1e5_m_s": 5.87, "ballistic_conductance_1e15_S_m2": {"(001)": 0.654, "(100)": 0.437, "(110)": 0.426, "(101)": 0.592, "(111)": 0.55}}}, "at_0_K": {"Hall_coefficient_1e-10_m3_C": {"r²SCAN": {"equal_mean_free_paths": {"field along a": 2.22, "field along c": 2.56, "mean": 2.33}, "equal_relaxation_times": {"field along a": 1.63, "field along c": 3.41, "mean": 2.22}}}, "largest_change_of_a_component_with_finer_meshes_and_sheets_in_r²SCAN": {"equal_mean_free_paths": {"1e-10_m3_C": 0.003, "percent_of_the_largest_component": 0.1}, "equal_relaxation_times": {"1e-10_m3_C": 0.001, "percent_of_the_largest_component": 0.0}}}, "copper_calculated_likewise": {"Hall_coefficient_at_295_K_1e-10_m3_C": {"with_the_phonons'_scattering": {"r²SCAN": -0.399, "PBEsol": -0.389, "RPBE": -0.477}, "equal_mean_free_paths": {"r²SCAN": -0.357, "PBEsol": -0.358, "LAK": -0.35, "HSE06": -0.375}, "equal_relaxation_times": {"r²SCAN": -0.452, "PBEsol": -0.453, "LAK": -0.444, "HSE06": -0.472}}, "transverse_magnetoresistance_at_100_T_nm_percent": {"r²SCAN": 0.027, "PBEsol": 0.027, "LAK": 0.027, "HSE06": 0.028}}, "structure_in_r²SCAN": {"conventional_cell": {"lengths_A": [5.7008, 5.7008, 3.0054], "angles_deg": [90.0, 90.0, 90.0]}, "primitive_vectors_A": [[5.7008, 0.0, 0.0], [0.0, 5.7008, 0.0], [0.0, 0.0, 3.0054]], "fractional_sites": [["V", 0.0, 0.0, 0.0], ["V", 0.5, 0.5, 0.0], ["V", 0.1784, 0.6784, 0.5], ["V", 0.8216, 0.3216, 0.5], ["V", 0.3216, 0.1784, 0.5], ["V", 0.6784, 0.8216, 0.5], ["B", 0.3893, 0.8893, 0.0], ["B", 0.6107, 0.1107, 0.0], ["B", 0.1107, 0.3893, 0.0], ["B", 0.8893, 0.6107, 0.0]]}, "notes_on_the_results": {"doubts": ["In HSE06 the program warned of a possible lower state, with a gap or unpaired spins, though true metals can get that warning too. None was searched for."]}, "run_times": ["r²SCAN relaxation of the crystal, with a search for lower electronic states, in our DFT code (10 atoms): 183 s on 32 vCPUs (Intel Xeon).", "r²SCAN Fermi sheets at 295 K, with their orbits in a magnetic field, in our DFT code, in which at least one calculation stopped for want of memory: 48 s on 16 vCPUs (AMD EPYC).", "r²SCAN Fermi sheets at 295 K, with their orbits in a magnetic field, in our DFT code (10 atoms): 43 s on 16 vCPUs (Intel Xeon).", "r²SCAN Fermi sheets at 0 K, with their orbits in a magnetic field, in our DFT code, 2 runs (10 atoms): 16 to 28 s each on 16 vCPUs (AMD EPYC).", "PBEsol Fermi sheets at 295 K, with their orbits in a magnetic field, in our DFT code, in which at least one calculation stopped for want of memory: 100 s on 16 vCPUs (Intel Xeon).", "PBEsol Fermi sheets at 295 K, with their orbits in a magnetic field, in our DFT code (10 atoms): 40 s on 16 vCPUs (Intel Xeon).", "LAK Fermi sheets at 295 K, with their orbits in a magnetic field, in our DFT code, in which at least one calculation stopped for want of memory: 77 s on 16 vCPUs (AMD EPYC 9755).", "LAK Fermi sheets at 295 K, with their orbits in a magnetic field, in our DFT code (10 atoms): 66 s on 16 vCPUs (Intel Xeon).", "HSE06 Fermi sheets at 295 K, with their orbits in a magnetic field, in our DFT code (10 atoms): 164 s on 16 vCPUs (Intel Xeon).", "r²SCAN Fermi sheets at 295 K, for the sum over their triangles, in our DFT code (10 atoms): 80 s on 16 vCPUs (AMD EPYC 9755).", "PBEsol Fermi sheets at 295 K, for the sum over their triangles, in our DFT code (10 atoms): 24 s on 16 vCPUs (AMD EPYC).", "LAK Fermi sheets at 295 K, for the sum over their triangles, in our DFT code (10 atoms): 23 s on 16 vCPUs (AMD EPYC)."]}